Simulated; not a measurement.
{"property": "XPS core-level shifts at a defect", "host": "wurtzite GaN", "formula": "GaN", "space_group": "P6_3mc", "defect": "As on a site of N next to Zn on a site of Ga", "symbol": "As_N–Zn_Ga(+1)", "charge": 1, "series": ["Core-level shifts of the host's atoms around a guest on a site of N next to Zn on a site of Ga in wurtzite GaN"], "method": "Every value is calculated by DFT, and not measured, in the plane-wave PAW program VASP 6.6.1. The cell has 156 sites, on a lattice from r²SCAN in our DFT code, with one mean-value k-point, a cutoff of 410 eV, a finer grid for the density than usual and the PAW files As_GW, Ga_d_GW, N and Zn. The start is the lowest state of this charge in an earlier search of many sites, shapes and spins, in r²SCAN and HSE06. Its relaxation is in the meta-GGA r²SCAN, as a closed shell. That state's bonds, charges and core levels are used to choose at most three atoms, within 5.5 Å of the defect. On that structure, r²SCAN, the screened hybrid HSE06 and the GGA PBEsol give each one's binding energy as the difference of two total energies (ΔSCF), without and with a whole core hole. Its electron leaves the cell, the valence electrons relax, and the atoms and the other core electrons are held. The hole has no spin, and there is no spin–orbit coupling. Such an energy holds a constant of the PAW file, so only its shift is given, from a reference in the same supercell. Our own code aligns each cell with the perfect one by its far atoms' core levels, and takes out the potential of a charged defect's images, as Kumagai and Oba's point charges (Phys. Rev. B 89, 195205) in the crystal's calculated static permittivity. Bader charges are from critic2, with the smooth valence density summed in the whole density's basins, so they can differ from all-electron ones. The warm-ups start from neutral atoms' density, which in a charged cell draws a harmless warning from VASP's mixer (BRMIX).", "definitions": "A positive shift is to a higher binding energy. It's that between two peaks of one sample, with one Fermi level, in the limit of few defects. A defect that moves the Fermi level also moves all the peaks together, which isn't counted. A charged defect's own potential is counted, with no screening by free carriers or by a nearby defect of the other sign. The initial-state part is from the Kohn–Sham core level in the ground state, and the screening part is the rest, which is negative where the electrons screen the hole better than at the reference. The final state is the one that an SCF with a closed shell reached, and there are no satellites, widths or intensities. Few atoms lie beside a dilute defect, so a shift doesn't show that its peak could be seen. A small v is a vacancy.", "lab_check": "This method missed its lab check, whose mark was a mean miss of 25%. On 36 shifts of a host's atom with one or two known bonds changed, r²SCAN's mean miss was 0.63 eV, or 56% of the measured shifts' mean size (59% in HSE06 and 52% in PBEsol). Of the 34 that were measured at 0.3 eV or more, it gave 33 the right sign and 1 almost no shift, but it gave the smaller shift of Si–H in silicon the wrong sign. All are lines of O, C, Si, Ge or As, so no metal's line was checked, and none was measured at a lone defect in a bulk crystal. They are of the same bond at a surface, at an interface or in a film, where its strain, screening and charge differ. Our shift was too large in 13 of the 14 where our defect was charged (mostly O–H), and too small in 15 of the 22 where it was neutral. On 6 shifts between two forms of a guest, mostly in heavily doped or implanted samples, r²SCAN's mean miss was 2.55 eV (89%), with every sign right. Most of that miss is from two shifts in SiO₂ between forms of opposite charge, which it made about 2.5 times too large.", "known_error": "In our tests in r²SCAN, a cell about twice as large moved 35 shifts at 16 charged defects by a mean 0.02 eV (1.5% of their mean size) and at most 0.08, and 12 shifts at 6 neutral ones by a mean 0.04 eV (6%) and at most 0.15, at a deep defect in silicon. A cutoff of 600 eV with harder PAW files for the light elements moved 20 shifts by a mean 0.01 eV (0.7%). Like atoms' core levels in the perfect cells differ by up to 0.04 eV, and mostly by under 0.01, so a shift of under 0.1 eV means little. Searching 61 defects again, with three times the random moves, found a lower state at 7 of their 183 stable charges (4%).", "notes": ["In the search for starts, another spin was too close to this closed shell to tell which is lower.", "This PAW file for As freezes the shallow 3d shell that holds the hole, which can put its shifts off, above all beside O or F. "], "lines": [{"line": "As 3d", "atom": "As1", "which": "the defect's own As", "neighbours_in_r²SCAN": "3 Ga at 2.30 Å and 1 Zn at 2.35 Å", "Bader_charge_in_r²SCAN_e": -0.55, "against": "the line of As_Ga(+2) in the same crystal", "no_value": {"r²SCAN": "With the core hole, the far atoms feel about half of the usual charge or less, by a rough test of ours. So unless a filled defect level is only polarised, the valence band may have given the defect much of an electron, leaving a hole spread over the cell, whose energy this cell can't give."}}, {"line": "Zn 2p", "atom": "Zn2", "which": "the defect's own Zn", "neighbours_in_r²SCAN": "3 N at 1.94 Å and 1 As at 2.35 Å", "Bader_charge_in_r²SCAN_e": 0.99, "against": "the line of Zn_Ga(-1) in the same crystal", "no_value": {"r²SCAN": "With the core hole, the far atoms feel about half of the usual charge or less, by a rough test of ours. So unless a filled defect level is only polarised, the valence band may have given the defect much of an electron, leaving a hole spread over the cell, whose energy this cell can't give."}}, {"line": "Ga 2p", "atom": "Ga8", "which": "the Ga whose bonds the defect changes most, or one of several such, which is on or near a site of its own, 2.3 Å from the nearest part of the defect", "neighbours_in_r²SCAN": "3 N at 1.91 to 1.94 Å and 1 As at 2.30 Å", "Bader_charge_in_r²SCAN_e": 1.42, "against": "the line of Ga in the perfect crystal", "note": "With the hole the lowest empty level lies only 0.18 eV in PBEsol above the highest filled one, at this k-point, and the far atoms feel only part of the charge that they do of a hole in the perfect crystal (70% in PBEsol). So some charge may have fallen towards that hole, or another final state may lie close by, and this shift is less sure.", "shift_eV": {"r²SCAN": 0.36, "HSE06": 0.48, "PBEsol": 0.35}, "agreement_between_methods": "The three methods agree on the sign. They span 0.13 eV, or 33% of their mean size.", "parts_in_r²SCAN_eV": {"initial_state": 0.72, "screening": -0.36}, "alignment_and_images_included_in_r²SCAN_eV": 0.32, "reference_sites_in_r²SCAN": [{"neighbours": "4 N at 1.95 Å", "Bader_charge_e": 1.61}]}], "structure_in_r²SCAN": {"shape": "One As lies on a 4-fold site of N, with 3 Ga at 2.30 Å and 1 Zn at 2.35 Å. One Zn lies 0.49 Å from a 4-fold site of Ga, with 3 N at 1.94 Å and 1 As at 2.35 Å. Those two atoms are 2.35 Å apart.", "largest_force_eV_per_Å": 0.02, "triplet_above_the_closed_shell_at_this_structure_and_k_point_eV": 0.19, "nearest_and_most_shifted_atoms": {"columns": "atom, x, y and z (Å from the defect's middle), Bader charge (e), and initial-state shift (eV; As 3d, Ga 2p, N 1s and Zn 2p) from its own site in the perfect crystal, or for one of the defect's own atoms from its reference", "rows": ["As1 -0.951 -0.545 -0.417 -0.55 -3.28", "Zn2 0.951 0.545 0.417 +0.99 +2.79", "N3 0.561 0.322 2.303 -1.54 +0.42", "N4 0.556 2.241 -0.440 -1.53 +0.48", "N5 2.220 -0.646 -0.442 -1.52 +0.52", "Ga6 -0.969 -2.703 0.376 +1.42 +0.69", "Ga7 -0.992 -0.575 -2.718 +1.45 +0.66", "Ga8 -2.832 0.519 0.378 +1.42 +0.72", "Ga9 3.793 0.319 0.235 +1.60 +0.43", "Ga10 2.173 3.121 0.235 +1.60 +0.41", "Ga11 2.161 -0.624 2.864 +1.61 +0.31", "Ga12 0.539 2.180 2.864 +1.61 +0.31", "Ga13 -1.040 3.096 0.242 +1.63 +0.28", "Ga14 2.167 -2.457 0.242 +1.63 +0.28", "N15 0.632 0.363 -3.110 -1.60 +0.30", "Ga16 0.565 2.167 -2.378 +1.63 +0.26", "N17 -4.227 -0.578 -0.402 -1.57 +0.67", "N18 -2.619 -3.366 -0.403 -1.57 +0.63"]}, "references": {"As_Ga(+2)": "One As lies on a 4-fold site of Ga, with 4 N at 1.83 to 1.84 Å.", "Zn_Ga(-1)": "One Zn lies on a 4-fold site of Ga, with 4 N at 2.02 Å."}, "primitive_cell_Å": ["3.1839 0.0000 0.0000", "-1.5920 2.7574 0.0000", "0.0000 0.0000 5.1846"], "supercell_matrix": [[3, -1, 1], [-2, -3, 2], [1, -2, -2]], "nearest_image_Å": 12.6}, "run_times": ["r²SCAN relaxation in VASP, with core levels and a triplet's single point, 3 runs (156 atoms): 820 to 1,352 s each on 16 vCPUs (AMD EPYC, Intel Xeon).", "r²SCAN relaxation of the perfect cell in VASP, with core levels (156 atoms): 701 s on 16 vCPUs (AMD EPYC).", "r²SCAN single point in VASP, and its Bader charges in critic2, 4 runs (156 atoms): 484 to 709 s each on 16 vCPUs (AMD EPYC, Intel Xeon).", "r²SCAN single points without a core hole and with each, in VASP, from a semilocal warm-up, 5 runs (156 atoms): 970 to 2,244 s each on 16 vCPUs (AMD EPYC).", "HSE06 single point without a core hole, in VASP, from a semilocal warm-up, 2 runs (156 atoms): 2,698 to 3,015 s each on 16 vCPUs (AMD EPYC).", "HSE06 single point with a core hole, in VASP, from a semilocal warm-up, 2 runs (156 atoms): 1,819 to 1,946 s each on 16 vCPUs (Intel Xeon).", "PBEsol single points without a core hole and with each, in VASP, from a semilocal warm-up, 2 runs (156 atoms): 763 to 920 s each on 16 vCPUs (AMD EPYC).", "PBEsol single point without a core hole, in VASP, from a semilocal warm-up (156 atoms): 181 s on 16 vCPUs (Intel Xeon)."]}